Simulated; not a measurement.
{"formula": "La2IrAg", "space_group": "Pnma", "property": "plasma frequency and Fermi velocity", "method": {"name": "r²SCAN", "program": "The DFT code and BoltzTraP2 26.3.1", "known_error": "In our tests on 28 metals, its plasma frequencies missed the measured ones by 13% in the median and were mostly too high, most of all in the magnets Fe and FeSn, at 1.7 and 2.6 times the measured."}, "notes": ["BoltzTraP2 interpolated the bands from 1458 irreducible k-points. The sums over the Fermi surface are at 300 K, without spin–orbit coupling. The plasma frequency is Drude's, unscreened. All electrons are taken to have one mean free path λ, which isn't calculated. Correlations that make electrons heavier are left out."], "structure": {"cell": {"a": 7.602, "b": 7.524, "c": 7.586}, "sites": [["La", "8d", 0.1769, 0.0034, 0.1801], ["Ir", "4c", 0.3897, 0.25, 0.3945], ["Ag", "4c", 0.5012, 0.25, 0.0033]], "relaxed_in": "r²SCAN", "starting_structure": "a calculated one from the Open Quantum Materials Database"}, "values": {"plasma_frequency_eV": 2.32, "rms_fermi_velocity_1e5_m_per_s": 2.73, "resistivity_times_mean_free_path_1e-16_ohm_m2": 27.1, "lowest_plasma_frequency_eV": 2.07, "highest_plasma_frequency_eV": 2.5, "resistivity_times_mean_free_path_along_best_axis_1e-16_ohm_m2": 24.0, "resistivity_times_mean_free_path_along_worst_axis_1e-16_ohm_m2": 36.6}, "ground_state": {"method": "r²SCAN", "program": "dft", "energy_above_hull_meV_per_atom": 48, "magnetic_order": "none"}, "notes_on_the_results": {"notes": ["The plasma frequency is 2.50 eV along a, 2.39 along b and 2.07 along c, with a root mean square of 2.32. On their own k-mesh, these sums have 0.75 states per eV and atom at the Fermi level.", "The resistivity times λ is 24.0 × 10⁻¹⁶ Ω m² along b, 24.0 along a and 36.6 along c, with a harmonic mean of 27.1.", "The remaining notes are on the crystal's structure and ground state.", "The crystal lies 48 meV per atom above another structure of this formula, one built by analogy with a form of La₂CoAg, in space group P2_1/m."]}, "run_times": {"this_property": ["r²SCAN single point with band energies, 11 runs (16 atoms, 108 k-points): from 15 s (bands at 45 k-points) to 1.9 min (bands at 320 k-points) on 16 vCPUs, summing to 12 min.", "BoltzTraP2, band interpolation and Boltzmann transport, 5 runs (16 atoms): from 2 s (12 bands, 91 irreducible k-points) to 12 s (12 bands, 1,458 irreducible k-points) on 4 vCPUs (AMD EPYC), summing to 24 s.", "Together these used 3.2 vCPU-hours."]}}